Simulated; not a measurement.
{"formula": "Cs2GaTiI6", "space_group": "Immm", "property": "effective masses", "method": {"name": "r²SCAN+U+rVV10 without spin–orbit coupling or phonons, as the bare bands' conductivity masses, averaged over each edge's carriers at 300 K", "program": "The DFT code and BoltzTraP2 26.3.1"}, "notes": ["A carrier's mass is the harmonic mean over directions.", "The distance to the next band is the least at one k-point, among the states within 0.1 eV of the edge.", "The masses are averaged over magnetic domains.", "Spin–orbit coupling on its heavy atoms can change the masses markedly.", "The moments are held in their order, which a real crystal may have lost at 300 K. Another order, even of nearly the same energy, can halve or double a heavy mass.", "These masses can depend strongly on the U, and with the same U two codes differed by a quarter in one of our tests. Real carriers in such a crystal may hop as small polarons, which are left out.", "The remaining notes are on the crystal's structure and ground state.", "In our tests on five chlorides and bromides, the gap in r²SCAN with a U was up to 1.5 eV too narrow.", "r²SCAN+U+rVV10 can choose the wrong magnetic order, or give one to a crystal that really has none.", "A U can give moments to a compound with one d electron that really has none, as it does the metal SrVO₃, and VO₂, whose ions really pair.", "With a U, an order of the d orbitals can distort a crystal far more than it really does."], "caution": "Some of these results are doubtful; see the notes after them.", "values": {"electron_mass_mₑ": 3.3, "electron_masses_by_direction_mₑ": {"along a": 1.4, "along b": 10, "along c": 13}, "electron_density_of_states_mass_mₑ": 4.0, "effective_density_of_conduction_states_at_300_K_per_cm3": 2e+20, "distance_to_the_next_conduction_band_of_its_spin_eV": 0.12, "hole_mass_mₑ": 0.65, "hole_masses_by_direction_mₑ": {"along b": 0.62, "along a": 0.65, "along c": 0.7}, "hole_density_of_states_mass_mₑ": 1.1, "effective_density_of_valence_states_at_300_K_per_cm3": 2.9e+19, "distance_to_the_next_valence_band_of_its_spin_eV": 0.1}, "structure": {"cell": {"a": 8.332, "b": 8.372, "c": 11.867}, "sites": [["Cs", "4i", 0, 0, 0.2501], ["Ga", "2b", 0, 0.5, 0.5], ["Ti", "2d", 0.5, 0, 0.5], ["I", "4j", 0.5, 0, 0.2604], ["I", "8n", 0.2384, 0.2606, 0]], "relaxed_in": "r²SCAN+U+rVV10 (U = 1.4 eV on Ti)", "starting_structure": "a calculated one from the Open Quantum Materials Database"}, "ground_state": {"method": "r²SCAN+U+rVV10", "program": "dft", "energy_above_hull_meV_per_atom": 67, "magnetic_order": "antiferromagnetic"}, "notes_on_the_results": {"notes": ["The magnetic cell is twice as large as the crystal's primitive cell. That folds the bands, so the next band can be the same one, brought from another wavevector.", "The remaining notes are on the crystal's structure and ground state.", "The crystal's structure is within 0.1 Å of space group Fm-3m.", "The crystal's relaxation began in space group Fm-3m with 10 atoms in the primitive cell, and didn't keep that symmetry."], "on_the_method": {"known_error": "We have no test on magnets or on bands as narrow as its electrons', whose masses depend strongly on the functional and the U, and whose real carriers often hop as small polarons."}}, "run_times": {"this_property": ["r²SCAN+U+rVV10 single point with band energies, 6 runs (20 atoms, 64 k-points, spin-polarised): from 74 s (bands at 21 k-points) to 7.3 min (bands at 320 k-points) on 16 vCPUs, summing to 26 min.", "BoltzTraP2, band interpolation and Boltzmann transport (20 atoms, 12 bands, 425 irreducible k-points): 9 s on 4 vCPUs (Intel Xeon).", "Together these used 7.0 vCPU-hours."]}}